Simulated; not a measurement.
{"formula": "BiU2N2", "space_group": "I4/mmm", "property": "optical response and colour of a metal", "method": {"name": "r²SCAN", "program": "dft", "known_error": "In our tests on 21 metals, its reflectance near 633 nm missed the measured one by 4 percentage points in the median, but by 19 to 28 in copper, TiN and AuAl₂, and in an earlier test by 38 in VN."}, "notes": ["The spectrum is that of independent particles, without local fields or spin–orbit coupling. The free electrons' damping isn't calculated, but taken as 0.1 eV. The transitions between bands are smeared by 0.1 eV, and their lifetimes, which would smooth peaks and dips, are left out.", "A reflectance is a flat surface's at normal incidence, and the colour is that of its mirror reflection in daylight. They and ε are means over polarisations. The film is free-standing and has that mean ε, and the sunlight is AM1.5G. The sphere is far smaller than the wavelength, and a value for a range is a mean over photon energy.", "These are the figures of the magnetic order that is given, and can change much with that order. The plasma energy and colour can be far off if the moments are false. Correlation, which makes the electrons of a narrow f band heavier, is left out, so the real plasma energies are probably lower. Its magnetic order, with its orbitals, has less symmetry than the structure, and so adds to any difference between polarisations. Domains, or warmth, would average that part out. r²SCAN misplaces the f levels of uranium, so the transitions from or to them are unreliable.", "The lowest plasmon is taken as the first energy at which ε₁ rises through zero with an ε₂ under 2, or under 5 if that zero is sharp. The strongest peak of energy loss can lie far higher. Over 8 eV ε₁ often grazes zero, so the plasmon can be many eV wide, and another zero could have counted. Its energy hasn't been tested against measurement.", "The remaining notes are on the crystal's structure and ground state.", "A partly filled 5f shell has several states in r²SCAN, and a calculation can end in one that is up to 0.1 eV per atom above the lowest, with another gap and another ranking of the magnetic orders. In our tests, r²SCAN's volumes for metals with moments on uranium ran from 4% too small to 7% too large. In our tests against measurement, r²SCAN bound U₂N₃ too strongly, by 0.12 to 0.15 eV per atom, though it had UN's formation energy right.", "DFT can miss strong correlation in the 5f bands of uranium, so the real states at the Fermi level may be quite different.", "r²SCAN can give a metal moments that are too large, or that the real one lacks, and can choose the wrong order."], "caution": "The crystal's structure or ground state is in some doubt; see the notes after the results.", "structure": {"cell": {"a": 3.933, "c": 12.626}, "sites": [["Bi", "2a", 0, 0, 0], ["U", "4e", 0, 0, 0.3386], ["N", "4d", 0, 0.5, 0.25]], "relaxed_in": "r²SCAN", "starting_structure": "a measured one from the Crystallography Open Database"}, "values": {"unscreened_plasma_energy_of_free_electrons_eV": 1.76, "polarisation_of_plasmon_and_onset": "across c", "lowest_plasmon_eV": 16.38, "interband_onset_eV": null, "reflectance_percent": {"450 nm": 42, "550 nm": 45, "633 nm": 42, "650 nm": 42}, "permittivity_at_633_nm": {"ε1": 10, "ε2": 14}, "interband_ε2": {"0.5 eV": 20, "0.75 eV": 18, "1 eV": 21, "1.25 eV": 16, "1.5 eV": 13, "2 eV": 14, "3 eV": 11, "5 eV": 7.2}, "colour_CIELAB": {"L*": 73, "a*": -4, "b*": 2, "C*": 4}, "sunlight_absorbed_by_an_opaque_piece_percent": 55, "daylight_through_a_10_nm_film_percent": 27, "width_of_hyperbolic_range_eV": null, "absorption_of_a_small_sphere_in_water_um2_per_um3": {"400 to 700 nm": 13, "700 to 1350 nm": 5.2}, "mean_interband_ε2_from_800_to_2500_nm": 18}, "ground_state": {"method": "r²SCAN", "program": "dft", "energy_above_hull_meV_per_atom": 0, "magnetic_order": "ferromagnetic"}, "notes_on_the_results": {"notes": ["The free electrons' plasma energy is 1.76 eV (2.0 across c and 1.2 along c). The plasmon is given for light polarised across c, where the crystal conducts best. That polarisation's ε₁ first rises through zero at 0.44 eV, but with an ε₂ of 28 that is too damped to count as a plasmon. The lowest zero that is sharp, or has little loss, is the plasmon at 16.38 eV.", "Up to 8 eV, the mean ε₂ of the transitions between bands has a local peak of 16 at 2.3 eV. For light polarised across c, the ε₂ of the transitions between bands is already over 1 at 0.3 eV, the lowest energy that is looked at, so no onset is given. A clear window, in which it stays under 1 just above the plasmon, is looked for only where the plasmon lies under 5 eV.", "At 633 nm, depending on the polarisation, the reflectance runs from 41 to 44%, a contrast of 4 points by the unrounded values.", "The absorption of a small sphere of it in water has no strong, clear peak between 0.5 and 5 eV, but rises to 47 μm² per μm³ by 5 eV. The sphere's plasmon needs ε₁ near −3.5 and a small ε₂.", "From 3.93 eV to 4.51 eV, ε₁ is negative for one polarisation and positive for another, and that is the widest of several such stretches. But to count as hyperbolic it has to be larger in size than ε₂ in both, and no such range is 0.05 eV wide. Within that stretch it comes nearest at 4.16 eV, where ε is 1.5 + 10i across c and −0.64 + 7.7i along c.", "The order of its spins splits polarisations that the structure makes alike, so its contrast between polarisations and any hyperbolic range may owe something to that order, and aren't given as values.", "The remaining notes are on the crystal's structure and ground state.", "Learned potentials relaxed some other structures of this formula and put them higher, and DFT didn't calculate them, so one may still be lower.", "The ground state's moments on uranium are the spins alone, without the orbital moments that spin–orbit coupling brings. The real moments on uranium, and their order, may be quite different, and in many such metals they vanish.", "A distortion to a lower symmetry strains the crystal by up to 0.8%, which is averaged out in the structure that is given."]}, "run_times": {"this_property": ["r²SCAN single point with independent-particle optics (5 atoms, 972 k-points, 53 empty bands, spin-polarised): 51 min on 4 vCPUs (AMD EPYC)."]}}